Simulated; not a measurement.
{"formula": "Ga7Te10", "space_group": "R32", "property": "Seebeck coefficient against doping and temperature", "of": {"carriers": "holes"}, "method": {"name": "Boltzmann equation at a constant relaxation time, on HSE06's bands without spin–orbit coupling, as our own script fitted them to its levels and r²SCAN's", "program": "The DFT code and BoltzTraP2 26.3.1", "known_error": "In our only tests with gaps over 1 eV in r²SCAN, on three oxides and TiCoSb, whose gaps reach 2.2 eV, it fell short of all 14 measured coefficients, typically by a third. Those tests were with spin–orbit coupling. Our checks add no k-points between the lines that a note describes, so a value can occasionally be off by several times what they show, above all where many bands cross near an edge, as in a supercell."}, "notes": ["Each mass is that of one parabolic band with as many holes and the same conductivity or Seebeck coefficient.", "The values without an axis are for grains of all orientations side by side.", "While one sign of carrier conducts, the coefficient depends on how the relaxation time changes with energy, and not on its length. The second set of values has scattering in proportion to the density of states, which in doped crystals missed measurements by more, nearly always falling short, and sometimes had the wrong sign.", "The highest power factor is sought among the dopings of 10¹⁷ to 10²¹ per cm³ that give the coefficient the carriers' own sign, and leave the Fermi level within 0.5 eV of the gap.", "Doping only moves the Fermi level in the static crystal's bands, which is crude at 10²¹ per cm³. Phonon drag and polarons are left out, and whether the crystal can be so doped or so heated isn't calculated.", "The remaining notes are on the crystal's structure and ground state.", "Without spin–orbit coupling, a narrow gap in r²SCAN+rVV10 of a compound of Sb, Te, Hg or Tl can be too wide as well as too narrow."], "caution": "Some of these results are doubtful; see the notes after them.", "structure": {"cell": {"a": 14.389, "c": 17.886}, "sites": [["Ga", "6c", 0, 0, 0.069], ["Ga", "18f", 0.0042, 0.4166, 0.7488], ["Ga", "18f", 0.0787, 0.1929, 0.2691], ["Te", "6c", 0, 0, 0.332], ["Te", "9d", 0.5872, 0, 0], ["Te", "9e", 0.1717, 0, 0.5], ["Te", "18f", 0.0316, 0.4665, 0.3954], ["Te", "18f", 0.0532, 0.8621, 0.1279]], "relaxed_in": "r²SCAN+rVV10", "starting_structure": "a measured one from the Crystallography Open Database"}, "values": {"net_doping_per_cm3": [1e+18, 1e+19, 1e+20, 1e+21], "seebeck_coefficient_microvolt_per_K": {"300 K": [630, 431, 231, 4], "600 K": [659, 460, 260, 46], "900 K": [680, 485, 286, 87]}, "seebeck_coefficient_with_scattering_by_density_of_states_microvolt_per_K": {"300 K": [629, 431, 232, 21], "600 K": [670, 471, 272, 73], "900 K": [700, 505, 307, 118]}, "seebeck_coefficient_by_axis_microvolt_per_K": {"a": {"300 K": [642, 443, 242, 1], "600 K": [658, 460, 258, 24], "900 K": [668, 473, 273, 55]}, "c": {"300 K": [615, 416, 216, 10], "600 K": [660, 462, 263, 77], "900 K": [694, 501, 304, 122]}}, "conductivity_over_relaxation_time_1e18_per_ohm_m_s": {"300 K": [0.012, 0.12, 1.2, 6.9], "600 K": [0.0086, 0.086, 0.83, 5.1], "900 K": [0.0066, 0.065, 0.63, 4.4]}, "conductivity_over_relaxation_time_by_axis_1e18_per_ohm_m_s": {"a": {"300 K": [0.01, 0.1, 1.0, 6.6], "600 K": [0.0076, 0.076, 0.74, 4.4], "900 K": [0.0057, 0.056, 0.54, 3.4]}, "c": {"300 K": [0.016, 0.16, 1.5, 7.4], "600 K": [0.011, 0.1, 1.0, 6.4], "900 K": [0.0083, 0.083, 0.81, 6.3]}}, "undoped_seebeck_coefficient_microvolt_per_K": {"900 K": -448}, "undoped_seebeck_coefficient_with_scattering_by_density_of_states_microvolt_per_K": {"900 K": -367}, "undoped_seebeck_coefficient_by_axis_microvolt_per_K": {"a": {"900 K": -378}, "c": {"900 K": -519}}, "undoped_conductivity_over_relaxation_time_1e18_per_ohm_m_s": {"900 K": 0.00065}, "undoped_conductivity_over_relaxation_time_by_axis_1e18_per_ohm_m_s": {"a": {"900 K": 0.0005}, "c": {"900 K": 0.00097}}, "undoped_carriers_of_each_sign_per_cm3": {"900 K": 2.9e+16}, "fermi_level_below_the_valence_band_top_eV": {"300 K": [-0.14, -0.08, -0.02, 0.09], "600 K": [-0.33, -0.21, -0.08, 0.09], "900 K": [-0.52, -0.34, -0.16, 0.07]}, "conductivity_mass_in_electron_masses": {"300 K": [2.3, 2.3, 2.4, 4.1], "600 K": [3.3, 3.3, 3.4, 5.5], "900 K": [4.3, 4.3, 4.5, 6.4]}, "seebeck_mass_in_electron_masses": {"300 K": [2.9, 2.9, 2.7, null], "600 K": [1.8, 1.8, 1.7, 0.78], "900 K": [1.5, 1.5, 1.4, 1.0]}, "highest_power_factor_over_relaxation_time_1e10_W_per_m_K2_s": {"300 K": 6.6, "600 K": 6.2, "900 K": 6.3}, "doping_at_that_power_factor_per_cm3": {"300 K": 2e+20, "600 K": 2e+20, "900 K": 3e+20}, "seebeck_coefficient_at_that_power_factor_microvolt_per_K": {"300 K": 190, "600 K": 198, "900 K": 198}, "gap_of_these_bands_eV": 1.58}, "ground_state": {"method": "r²SCAN+rVV10", "program": "dft", "energy_above_hull_meV_per_atom": 0, "magnetic_order": "none"}, "notes_on_the_results": {"notes": ["The bands are r²SCAN's, corrected by a fit to HSE06's own levels at 32 k-points. Near the edges the fit misses a point that is left out of it by about 3 meV, on average.", "The bands have a gap of 1.58 eV, against a gap of 1.17 eV in r²SCAN.", "Within 0.3 eV of their top, the valence bands have maxima at a point near k = (0.19, 0.19, 0) (one valley) and at a point near k = (0, 0.33, 0.58) (2 valleys, 0.20 eV lower). Here k is in the reciprocal axes of the conventional cell. Valleys with a barrier of under 15 meV between them count as one. Where two bands cross, the interpolation can make the crossing look like a valley.", "These bands leave out spin–orbit coupling, which in so large a cell could need more than the 108 GiB of memory that we gave a run. It would change the coefficient wherever it splits or moves a band's edge. In the DFT code's r²SCAN, the bands have a gap of 1.06 eV with it, and a gap of 1.17 eV without.", "The sums count the calculated bands' states within 1.2 eV of the band edges, with BoltzTraP2's limit on the Fermi function's argument (fd._FD_XMAX) set to 60. For the second set, our script finds the mean squared velocity at each energy in bins of 0.005 meV, on up to eight randomly shifted k-meshes.", "BoltzTraP2 interpolated the bands from 361 k-points that symmetry leaves distinct, and misses further points near the edges by about 1 meV. The crystal's lattice planes lie up to 10.2 Å apart, so each k-point near a band edge was put on a line of 12 across the zone, at right angles to those planes. As a check, the sums were repeated with lines of half as many, with other random shifts. That changes the given tables of Seebeck coefficients and conductivities by 2% or less, with a coefficient's size taken as at least 86 μV/K and at most 500. Any that it changes by over 5%, or doesn't give, is null, as is an axis's coefficient wherever its conductivity is. So is any mass or power factor that rests on one, or itself changes by over 10%, or whose best doping isn't settled. A Seebeck mass is also null where the coefficient is under 10 μV/K in size.", "The undoped values hang on the gap, and the coefficient above all on the assumption that electrons and holes have the same relaxation time. At 900 K they hold only for a perfect crystal, since a real one's defects can outnumber so few carriers. At 300 and 600 K so few carriers cross the gap that they aren't given."]}, "run_times": {"this_property": ["r²SCAN single point, 2 runs (34 atoms): 15 s (3×3×3 k-mesh) and 32 s (54 k-points) on 16 vCPUs (AMD EPYC).", "r²SCAN single point with band energies, 6 runs (34 atoms, 3×3×3 k-mesh): from 40 s (bands at 15 k-points) to 4.4 min (bands at 63 k-points) on 16 vCPUs, summing to 13 min.", "r²SCAN single point with band energies, 6 runs (34 atoms, 3×3×3 k-mesh): from 18 s (bands at 2 k-points) to 86 s (bands at 58 k-points) on 16 vCPUs (AMD EPYC), summing to 5.8 min.", "Gaussian-process model of a hybrid's correction to the bands, 3 runs: 1 to 2 s each on 4 vCPUs (Intel Xeon), summing to 4 s.", "HSE06 single point with band energies, 5 runs (34 atoms, 4 k-points, bands at 6 k-points, light settings): 77 to 84 s each on 32 vCPUs (AMD EPYC), summing to 6.6 min.", "BoltzTraP2, band interpolation and Boltzmann transport, 2 runs (34 atoms, 21 bands): 12 s (361 irreducible k-points) and 13 s (339 irreducible k-points) on 4 vCPUs (AMD EPYC).", "BoltzTraP2, band interpolation and search for valleys (34 atoms, 21 bands, 177 irreducible k-points): 2 s on 4 vCPUs (AMD EPYC).", "Together these used 8.8 vCPU-hours."]}}